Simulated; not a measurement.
{"formula": "Cs2AgLuBr6", "space_group": "Fm-3m", "property": "spin–orbit splittings at the band edges", "method": {"name": "r²SCAN with spin–orbit coupling", "program": "dft", "known_error": "In our tests on 11 semiconductors with no atom heavier than tellurium, r²SCAN's split-off energies were typically 5% under the measured ones (in Carrier and Wei, arXiv:cond-mat/0403409), while its gaps are usually too narrow, and its spin splittings have had only one test against measurement (Sakano et al., arXiv:1205.3005)."}, "notes": ["The bands, and so the gap, were made self-consistent with spin–orbit coupling, with no atom moved.", "The crystal has an inversion, which with time reversal keeps every level twofold, so no band's spins are split.", "The remaining notes are on the crystal's structure and ground state.", "r²SCAN+rVV10 puts Cu's and Ag's filled d levels too high, so such a compound's gap is typically 1 to 2 eV too narrow, and can close."], "structure": {"cell": {"a": 11.064}, "sites": [["Cs", "8c", 0.25, 0.25, 0.25], ["Ag", "4a", 0, 0, 0], ["Lu", "4b", 0.5, 0.5, 0.5], ["Br", "24e", 0.2542, 0, 0]], "relaxed_in": "r²SCAN+rVV10", "starting_structure": "a guess, made by putting other elements into another crystal's structure, and relaxing or resizing it with learned potentials"}, "values": {"r²SCAN_gap_without_the_coupling_eV": 3.65, "r²SCAN_gap_with_the_coupling_eV": 3.55, "valence_top_at": "L", "conduction_bottom_at": "Γ", "valence_spin_splitting_meV": 0, "valence_spin_splitting_coefficient_α_eV_Å": 0, "conduction_spin_splitting_meV": 0, "conduction_spin_splitting_coefficient_α_eV_Å": 0}, "ground_state": {"method": "r²SCAN+rVV10", "program": "dft", "energy_above_hull_meV_per_atom": 0, "magnetic_order": "none"}, "notes_on_the_results": {"notes": ["Without the coupling, neither edge is a threefold level that lies clear of the other bands, so no split-off energy is given."]}, "run_times": {"this_property": ["r²SCAN single point, 2 runs (10 atoms): 9 s (3×3×3 k-mesh) and 12 s (5×5×5 k-mesh) on 4 vCPUs (Intel Xeon).", "r²SCAN single point with band energies, 3 runs (10 atoms, 3×3×3 k-mesh): from 8 s (bands at 21 k-points) to 12 s (bands at 15 k-points) on 4 vCPUs, summing to 31 s.", "r²SCAN+SOC single point with band energies (10 atoms, 3×3×3 k-mesh, with a search for the band edges over many further k-points): 4 s on 16 vCPUs (AMD EPYC).", "Together these used 4.5 vCPU-minutes."]}}